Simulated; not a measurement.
{"formula": "Sr3CuPtO6", "space_group": "C2/c", "property": "surface energy and band edges", "of": {"face": "(0 0 1)", "terminations": ["Sr, with O at 0.35 Å beneath it as cut", "O, with SrCu at 0.23 Å beneath it as cut"]}, "method": {"name": "r²SCAN on a slab, with HSE06 for the band edges that are marked so", "program": "dft", "known_error": "Magnets with a gap are untested, and on ten faces of other crystals ionisation energies were on average 0.8 eV too low in r²SCAN and 0.4 eV off in HSE06, and up to 1.7 and 1.1 too low."}, "notes": ["Those differ slightly, which adds to the error of any difference between the runs, and can by itself fail a check.", "The slab was started in the crystal's magnetic order, and no other was tried at the face.", "The band edges are the crystal's own, and leave out the face's states in the gap, which either side may hold.", "The moments are sizes, for each element's outermost atoms, however deep those lie. Each is within a sphere whose radius is about 0.4 of its atom's shortest bond, so a change in that bond at the face changes the value by that alone.", "The cut breaks 22.0 Sr–O (2.46 to 2.78 Å), 2.2 Cu–O (1.99 Å) and 2.2 Pt–O (2.03 Å) bonds per nm², for the two new faces together.", "The slab's two sides differ, so its energy and stress are their means, and any pair of numbers is in the order of the terminations.", "The slab's atoms weren't shaken in DFT, so any distortion that orders the orbitals at the face may have been missed. In our tests with a U on six faces whose ions have a choice of orbitals, shaking lowered two surface energies, by 12 and 23%.", "The slab is bare and stoichiometric. A learned potential (PET-OMat) chose its cut and starting positions, from which r²SCAN relaxed it, with its middle held. A reconstruction may have been missed.", "The values leave out spin–orbit coupling.", "The remaining notes are on the crystal's structure and ground state.", "r²SCAN can choose the wrong magnetic order, or give one to a crystal that really has none."], "caution": "Some of these results are doubtful; see the notes after them.", "values": {"mean_surface_energy_J_per_m2": 1.31, "ionisation_energy_eV": [3.69, 4.11], "electron_affinity_eV": [2.3, 2.72], "ionisation_energy_hse06_eV": [4.44, 4.81], "electron_affinity_hse06_eV": [1.15, 1.51], "filled_surface_states_above_valence_top_eV": 0.22, "empty_surface_states_below_conduction_bottom_eV": 0.76, "mean_tensile_surface_stress_averaged_over_directions_N_per_m": 0.9, "outer_atoms_move_out_from_slab_middle_A": [{"Sr": -0.15}, {"O": -0.04}], "moment_within_spheres_of_topmost_atoms_μB": [{"Cu": 0.62}, {"Cu": 0.53}], "their_moment_within_spheres_in_the_crystal_μB": [{"Cu": 0.63}, {"Cu": 0.63}]}, "structure": {"cell": {"a": 9.344, "b": 9.744, "c": 6.687, "beta": 91.55}, "sites": [["Sr", "4e", 0, 0.1008, 0.25], ["Sr", "8f", 0.1855, 0.426, 0.3768], ["Cu", "4e", 0, 0.6943, 0.25], ["Pt", "4c", 0.25, 0.25, 0], ["O", "8f", 0.0557, 0.3382, 0.0358], ["O", "8f", 0.146, 0.072, 0.9288], ["O", "8f", 0.2091, 0.3134, 0.7151]], "relaxed_in": "r²SCAN", "starting_structure": "a measured one from the Crystallography Open Database", "slab": {"atoms": 132, "thickness_A": 20.1, "surface_cell": {"a": 6.75, "b": 13.5, "gamma": 92.4}}}, "ground_state": {"method": "r²SCAN", "program": "dft", "energy_above_hull_meV_per_atom": 0, "magnetic_order": "antiferromagnetic"}, "notes_on_the_results": {"notes": ["The slab has a gap of at most 0.5 eV. That may be because its faces have states of their own or charge passes between them, but also because its d or f electrons have filled other orbitals than in the crystal, so all its values are doubtful.", "Another cut of this face gives 1.46 J/m².", "The remaining notes are on the crystal's structure and ground state.", "Without a U, the gap in r²SCAN of a compound with moments on an open d shell can be several times too narrow."]}, "run_times": {"this_property": ["The learned potential PET-OMat, first guess at the structure, which DFT may not use (44 atoms): 9 s on 4 vCPUs (Intel Xeon).", "The learned potential PET-OMat, screening and relaxations of candidate slabs, 4 runs: from 2.4 min (at most 96 atoms, 1 face) to 14 min (at most 200 atoms, 10 faces) on 16 vCPUs, summing to 22 min.", "r²SCAN relaxation in a fixed cell, 8 runs (spin-polarised, cell with vacuum): from 1.7 min (88 atoms, 6 k-points, 5 steps) to 7.6 min (132 atoms, 8 k-points, 7 steps) on 16 vCPUs (AMD EPYC), summing to 39 min.", "r²SCAN single point, 20 runs (spin-polarised): from 29 s (44 atoms, 3×3×3 k-mesh) to 13 min (132 atoms, 15 k-points, cell with vacuum) on 16 vCPUs (AMD EPYC), summing to 68 min.", "r²SCAN single point (132 atoms, 36 k-points, spin-polarised, cell with vacuum): 22 min on 32 vCPUs (Intel Xeon).", "r²SCAN single point with band energies, 4 runs (spin-polarised): from 18 s (44 atoms, 12 k-points, bands at 1 k-point) to 65 min (132 atoms, 15 k-points, bands at 17 k-points, cell with vacuum) on 16 vCPUs, summing to 80 min.", "HSE06 single point with band energies (44 atoms, 12 k-points, bands at 4 k-points, spin-polarised): 81 s on 32 vCPUs (AMD EPYC).", "HSE06 single point (88 atoms, 4 k-points, spin-polarised, cell with vacuum): 88 min on 32 vCPUs (AMD EPYC).", "HSE06 single point, 2 runs (88 atoms, spin-polarised, cell with vacuum): 10 min (4 k-points) and 21 min (6 k-points) on 16 vCPUs (AMD EPYC).", "HSE06 single point (88 atoms, 6 k-points, spin-polarised, cell with vacuum): 11 min on 32 vCPUs (AMD EPYC).", "r²SCAN single point (132 atoms, 15 k-points, spin-polarised, cell with vacuum): 14 min on 32 vCPUs (AMD EPYC).", "r²SCAN single point with band energies (132 atoms, 15 k-points, bands at 17 k-points, spin-polarised, cell with vacuum): 41 min on 32 vCPUs (AMD EPYC).", "Together these used 158 vCPU-hours.", "These runs were for 6 cuts of its faces together."]}}